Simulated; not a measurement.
{"molecule": "Al(OH)3", "what": "The cross section and rate for the ionisation of trihydroxoaluminium by electrons, with its polarisability, in the gas", "formula": "H3AlO3", "ligands": {"OH": "hydroxo"}, "about": "Each species is calculated as one molecule in vacuum, in its lowest form found. Molecules are chosen to fill series, and some have never been made.", "series": ["The ions of M(OH)3, in the gas", "The ions of Al(OH)2X, in the gas", "The ions of AlX3, in the gas", "The ions of AlH₃₋ₙ(OH)ₙ, in the gas", "The ions of AlMe₃₋ₙ(OH)ₙ, in the gas", "The ions of AlF₃₋ₙ(OH)ₙ, in the gas", "The ions of AlCl₃₋ₙ(OH)ₙ, in the gas", "The ions of Al(OH)ₙ, in the gas"], "method": {"structure": "The lowest form found of the neutral, a singlet, from starts that the learned potential OrbMol-v2 proposed. It was relaxed in ωB97X-D3(BJ), in PySCF.", "cross_section": "The binary-encounter-Bethe (BEB) model of Kim and Rudd (Phys. Rev. A 50, 3954), a formula with no fitted constant, on the binding and kinetic energies of Hartree–Fock orbitals from PySCF 2.15.1. Those are in def2-TZVP. The level with the largest share (98%) of the orbital that ωB97X-D3(BJ)'s ion lacks is moved to ωB97M-V's vertical ionisation energy, as is any that lies above that, and the others keep Hartree–Fock's energies, which are often too deep. The rates depend strongly on those levels, so they're rougher than the peak. It's the total over all the ions that a collision gives, but leaves out excitation followed by autoionisation. Orbitals of like energies are listed together. Atoms beyond Ne have that basis uncontracted, and SBKJC core potentials, after Huo and Kim (Chem. Phys. Lett. 319, 576). Ionisation from those cores is left out.", "on_G₀W₀'s_levels": "The same sum, on ωB97X-D3(BJ)'s orbitals in that basis, with their binding energies from PySCF's G₀W₀ (density-fitted, by analytic continuation), and with no level moved. Each estimates a band of the photoelectron spectrum, without spin–orbit coupling, though beyond about 20 eV a real band often breaks up into satellites. Levels that DFT puts deeper than 40 eV only keep DFT's energies, and are marked so. A level's make-up is Löwdin's, in the free atoms' orbitals.", "dipole_and_polarisability": "ωB97M-V without its VV10 term, in PySCF, with all electrons in x2c-TZVPPall and diffuse functions. The polarisability is the electronic part alone, from the dipole in small static fields."}, "checks_against_measurements": ["On 13 measured peak cross sections of main-group molecules (etchants, CO2 and halides of Si, Ga, Ge and Sn), BEB on Hartree–Fock's levels is off by a mean of 1.54 Å² (20.6%), and it misses the limits that were set beforehand (20% in values, 50% in their differences, and 85% of those with the right sign). Its mean signed error is -9.8%, and its largest is 3.71 Å². Its differences between related molecules are 38% off, and 10 of the 11 that are clearly not zero have the right sign. On those 13, BEB on G₀W₀'s levels is off by 22.7%, and misses the limits too. On 7 more (alcohols, oxides of nitrogen and C2H2), which are too few to judge, the two are off by 12.5% and 20.6%, or 16.1% and 19.5% with a rough value for SiMe4.", "The rates, and the cross sections away from the peak, aren't checked.", "On 240 measured photoelectron bands up to 20 eV, of 50 small closed-shell molecules with no metal (matched in order), G₀W₀ is off by a mean of 0.24 eV (1.6%) and at most 1.0 eV, which passes the limit of 3% that was set beforehand. On 58 measured first bands of closed shells, many with heavy atoms, G₀W₀ is off by a mean of 0.15 eV (1.3%) and at most 0.5 eV, which passes the limit of 3% that was set beforehand. Radicals' aren't checked.", "On 16 measured polarisabilities (of hydrides, halides, three metallocenes and OsO4), ωB97M-V is off by a mean of 0.31 Å³ (3.6%), which passes the limit of 6% that was set beforehand, as do its trends. It had no case like this one, so this counts as unchecked."], "vertical_ionisation_energy_eV": {"ωB97M-V": 11.86, "PBE0-D3(BJ)": 11.38, "r²SCAN-D4": 10.97, "B2GP-PLYP-D3(BJ)": 12.15, "CCSD(T)": 12.18}, "Hartree–Fock_orbitals_[binding_eV,kinetic_eV,electrons]": [[13.4, 58.0, 4, "moved to the ionisation energy"], [14.1, 52.1, 2], [14.3, 58.4, 6], [18.3, 51.0, 4], [19.1, 46.2, 2], [35.5, 72.1, 6], [558.9, 794.4, 6]], "BEB_cross_section_Å²": {"12 eV": 0.0156, "15 eV": 0.506, "20 eV": 1.96, "30 eV": 4.44, "50 eV": 6.77, "70 eV": 7.56, "100 eV": 7.71, "200 eV": 6.56, "500 eV": 4.06, "1000 eV": 2.51}, "its_peak": {"eV": 90, "Å²": 7.74}, "BEB_rate_coefficient_for_Maxwellian_electrons_m³_per_s": {"kT = 2 eV": {"value": 7.1e-17, "with_the_methods'_highest_and_lowest_ionisation_energies": [6.3e-17, 1.1e-16]}, "kT = 3 eV": {"value": 8.1e-16, "with_the_methods'_highest_and_lowest_ionisation_energies": [7.5e-16, 1e-15]}, "kT = 5 eV": {"value": 6.8e-15, "with_the_methods'_highest_and_lowest_ionisation_energies": [6.5e-15, 7.9e-15]}, "kT = 10 eV": {"value": 4.3e-14, "with_the_methods'_highest_and_lowest_ionisation_energies": [4.2e-14, 4.7e-14]}}, "on_G₀W₀'s_levels": {"G₀W₀_levels_[binding_eV,kinetic_eV,electrons,make-up]": [[12.2, 59.2, 4, "99% O 2p"], [13.0, 51.5, 2, "85% O 2p"], [13.0, 59.3, 6, "93% O 2p"], [17.2, 52.6, 4, "74% O 2p"], [18.1, 46.4, 2, "73% O 2p"], [30.9, 72.7, 6, "74% O 2s"], [522.4, 793.9, 6, "100% O 1s", "DFT's"]], "BEB_cross_section_Å²": {"15 eV": 0.731, "20 eV": 2.41, "30 eV": 5.03, "50 eV": 7.54, "70 eV": 8.34, "100 eV": 8.44, "200 eV": 7.12, "500 eV": 4.38, "1000 eV": 2.71}, "its_peak": {"eV": 88, "Å²": 8.48}, "BEB_rate_coefficient_for_Maxwellian_electrons_m³_per_s": {"kT = 2 eV": 9e-17, "kT = 3 eV": 1e-15, "kT = 5 eV": 8.2e-15, "kT = 10 eV": 4.9e-14}, "agreement": "Its first level, at 12.18 eV, is 3% above ωB97M-V's vertical ionisation energy. Its peak is 10% above that on Hartree–Fock's levels, and its rate at kT = 3 eV is 24% above theirs."}, "in_ωB97M-V": {"dipole_moment_D": 0.03, "mean_polarisability_Å³": 5.23}, "atoms_in_ωB97X-D3(BJ)_Å": "Al 0.000 0.000 0.000; O -0.293 0.728 -1.501; H -1.046 0.504 -2.046; O 1.359 0.447 0.906; H 1.983 1.109 0.610; O -1.064 -1.177 0.593; H -0.942 -1.604 1.440", "run_times": ["ωB97X-D3(BJ) relaxations of a neutral species, with its vibrations, and its single points in four functionals and with spin–orbit coupling, and its ions at that structure, its Hartree–Fock orbitals and its dipole in small fields, in PySCF (7 atoms): 170 s on 4 vCPUs (AMD EPYC).", "ωB97X-D3(BJ) single points of a neutral and its cation, with the neutral's Hartree–Fock orbitals and G0W0 levels, in PySCF (7 atoms): 40 s on 4 vCPUs (Intel Xeon)."]}